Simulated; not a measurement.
{"formula": "Y5CuAl4", "space_group": "P4/mmm", "property": "relaxed structure and formation energy", "method": {"name": "r²SCAN", "program": "dft", "known_error": "On alloys and other crystals with few anions or none in our tests, it missed measured formation enthalpies by 0.05 eV per atom and volumes by 1.5% on average. Its competing phases and elements may have used any of our builds. Put on one zero, their energies agreed within 0.13 meV per atom in nine of ten, but about one magnetic run in fifty ended in another state."}, "notes": ["A learned potential took the relaxation's first steps, and DFT finished it. No distortion of lower symmetry was looked for, except any that an order of spins or orbitals brings, so the crystal may be unstable against one.", "The hull is built from a list of measured and predicted phases of these elements, in the same method. Most of those were relaxed by a learned potential and then loosely by DFT, which in a few left the potential's cell as it was.", "In our tests the cohesive energies of 22 transition metals missed by 0.4 eV per atom on average, and a compound carries its elements' errors in proportion.", "The states at the Fermi level are averaged over about 0.1 eV.", "A label such as Y1 counts that element's sites, in the structure's order.", "The formation energy is relative to hcp Y (ferromagnetic in r²SCAN, unlike the real metal; the moments lower that metal by about 40 meV per Y atom), fcc Cu and fcc Al.", "Our list of phases has no other structure of this formula, so none was compared."], "values": {"formation_energy_eV_per_atom": -0.388, "energy_above_hull_meV_per_atom": 53, "cohesive_energy_eV_per_atom": 4.27, "band_gap_eV": 0.0, "states_at_fermi_level_per_eV_per_atom": 0.62, "unenhanced_sommerfeld_coefficient_mJ_per_K2_per_mol_of_atoms": 1.46, "density_g_per_cm3": 4.46, "volume_Å3_per_atom": 22.95, "magnetic_order": "none", "dimensions_of_bonding": 3, "is_polar": false, "nearest_neighbours_Å": {"Y–Cu": 3.03, "Y–Al": 3.11}, "neighbours": {"Y1": "8 Al at 3.11 Å and 6 Y (4 at 3.55 and 2 at 3.69 Å)", "Y2": "8 Al at 3.12 Å and 6 Y (4 at 3.55, 1 at 3.69 and 1 at 3.71 Å)", "Y3": "4 Cu at 3.03 Å, 4 Al at 3.13 Å and 5 Y (1 at 3.38 and 4 at 3.55 Å)", "Cu": "8 Y at 3.03 Å [cube]", "Al1": "8 Y (4 at 3.11 and 4 at 3.12 Å)", "Al2": "8 Y (4 at 3.12 and 4 at 3.13 Å)"}, "shortest_distances_of_other_pairs_Å": {"Cu–Cu": 3.55, "Al–Al": 3.55, "Cu–Al": 3.55}, "lowest_mixture_of_other_formulas": [{"formula": "Y3Al2", "space_group": "I4/mcm", "share_of_atoms": 0.5, "formation_energy_eV_per_atom": -0.4, "structure_is_by_analogy": true}, {"formula": "YCuAl", "space_group": "P-62m", "share_of_atoms": 0.3, "formation_energy_eV_per_atom": -0.483, "structure_is_from": "the Materials Project"}, {"formula": "YAl", "space_group": "Pbcm", "share_of_atoms": 0.2, "formation_energy_eV_per_atom": -0.479, "structure_is_by_analogy": true}], "energy_above_that_mixture_meV_per_atom": 53}, "structure": {"cell": {"a": 3.552, "c": 18.19}, "sites": [["Y", "1a", 0, 0, 0], ["Y", "2g", 0, 0, 0.2028], ["Y", "2g", 0, 0, 0.407], ["Cu", "1d", 0.5, 0.5, 0.5], ["Al", "2h", 0.5, 0.5, 0.101], ["Al", "2h", 0.5, 0.5, 0.3047]], "relaxed_in": "r²SCAN", "before_relaxation": {"source": "a calculated one from the Alexandria database", "space_group": "P4/mmm", "cell": {"a": 3.537, "c": 18.456}, "sites": [["Y", "1a", 0, 0, 0], ["Y", "2g", 0, 0, 0.2026], ["Y", "2g", 0, 0, 0.4065], ["Cu", "1d", 0.5, 0.5, 0.5], ["Al", "2h", 0.5, 0.5, 0.1011], ["Al", "2h", 0.5, 0.5, 0.3048]]}}, "notes_on_the_results": {"notes": ["The relaxed crystal is itself among the listed phases, one from Alexandria.", "No lower state came from starting with parallel or opposed spins."]}, "run_times": {"relaxation_and_ground_state": ["The learned potential PET-MAD, first guess at the structure, which DFT may not use (10 atoms): 11 s on 4 vCPUs (AMD EPYC).", "r²SCAN single point, 9 runs (10 atoms): from 10 s (144 k-points, light settings) to 25 s (144 k-points, spin-polarised, light settings) on 4 vCPUs (AMD EPYC), summing to 2.6 min.", "r²SCAN single point, 3 runs (20 atoms, spin-polarised, light settings): from 9 s (81 k-points) to 16 s (72 k-points) on 16 vCPUs (AMD EPYC), summing to 36 s.", "r²SCAN relaxation (10 atoms, 162 k-points, 4 steps): 19 s on 4 vCPUs (AMD EPYC).", "r²SCAN single point with band energies (10 atoms, 256 k-points, bands at 124 k-points): 9 s on 16 vCPUs (AMD EPYC).", "Together these used 24 vCPU-minutes."]}}